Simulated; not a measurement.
{"formula": "N2H9InP2O8", "space_group": "Fdd2", "property": "Seebeck coefficient against doping and temperature", "of": {"carriers": "electrons"}, "method": {"name": "Boltzmann equation at a constant relaxation time, on HSE06's bands with spin–orbit coupling, as our own script fitted them to its levels and r²SCAN's", "program": "The DFT code and BoltzTraP2 26.3.1", "known_error": "In our only tests with gaps over 1 eV in r²SCAN, on three oxides and TiCoSb, whose gaps reach 2.2 eV, it fell short of all 14 measured coefficients, typically by a third. Our checks add no k-points between the lines that a note describes, so a value can occasionally be off by several times what they show, above all where many bands cross near an edge, as in a supercell."}, "notes": ["Each mass is that of one parabolic band with as many electrons and the same conductivity or Seebeck coefficient.", "The values without an axis are for grains of all orientations side by side.", "While one sign of carrier conducts, the coefficient depends on how the relaxation time changes with energy, and not on its length. The second set of values has scattering in proportion to the density of states, which in doped crystals missed measurements by more, nearly always falling short, and sometimes had the wrong sign.", "The highest power factor is sought among the dopings of 10¹⁷ to 10²¹ per cm³ that give the coefficient the carriers' own sign, and leave the Fermi level within 0.5 eV of the gap.", "Doping only moves the Fermi level in the static crystal's bands, which is crude at 10²¹ per cm³. Phonon drag and polarons are left out, and whether the crystal can be so doped or so heated isn't calculated.", "The remaining notes are on the crystal's structure and ground state.", "The gap in r²SCAN is typically 20 to 30% too narrow, by our tests."], "structure": {"cell": {"a": 9.055, "b": 17.662, "c": 9.842}, "sites": [["N", "16b", 0.0759, 0.101, 0], ["H", "8a", 0, 0, 0.7196], ["H", "16b", 0.0233, 0.3743, 0.5242], ["H", "16b", 0.0739, 0.0763, 0.905], ["H", "16b", 0.1606, 0.1395, -0.0059], ["H", "16b", 0.1474, 0.3107, 0.3232], ["In", "8a", 0, 0, 0.3567], ["P", "16b", 0.0339, 0.2989, 0.8758], ["O", "16b", 0.019, 0.1218, 0.3393], ["O", "16b", 0.0775, 0.2522, 0.751], ["O", "16b", 0.0806, 0.0538, 0.7248], ["O", "16b", 0.0905, 0.247, 0.4444]], "relaxed_in": "r²SCAN", "starting_structure": "a calculated one from the Materials Project"}, "values": {"net_doping_per_cm3": [1e+18, 1e+19, 1e+20, 1e+21], "seebeck_coefficient_microvolt_per_K": {"300 K": [-394, -204, -64, null], "600 K": [-484, -288, -117, null], "900 K": [-537, -340, -158, null]}, "seebeck_coefficient_with_scattering_by_density_of_states_microvolt_per_K": {"300 K": [-350, -164, -41, null], "600 K": [-437, -243, -81, null], "900 K": [-488, -292, -116, null]}, "seebeck_coefficient_by_axis_microvolt_per_K": {"a": {"300 K": [-394, -204, -64, null], "600 K": [-484, -288, -117, null], "900 K": [-537, -340, -158, null]}, "b": {"300 K": [-393, null, -63, null], "600 K": [-483, -288, -116, null], "900 K": [-536, -339, -157, null]}, "c": {"300 K": [-394, -204, -64, null], "600 K": [-484, -289, -117, null], "900 K": [-537, -341, -158, null]}}, "conductivity_over_relaxation_time_1e18_per_ohm_m_s": {"300 K": [0.06, 0.6, 5.8, null], "600 K": [0.059, 0.59, 5.7, null], "900 K": [0.057, 0.57, 5.6, null]}, "conductivity_over_relaxation_time_by_axis_1e18_per_ohm_m_s": {"a": {"300 K": [0.06, 0.59, 5.7, null], "600 K": [0.058, 0.58, 5.6, null], "900 K": [0.057, 0.57, 5.5, null]}, "b": {"300 K": [0.056, null, 5.3, null], "600 K": [0.055, 0.54, 5.2, null], "900 K": [0.053, 0.53, 5.1, null]}, "c": {"300 K": [0.066, 0.66, 6.3, null], "600 K": [0.064, 0.64, 6.2, null], "900 K": [0.063, 0.63, 6.1, null]}}, "fermi_level_above_the_conduction_band_bottom_eV": {"300 K": [-0.05, 0.02, 0.16, null], "600 K": [-0.16, -0.03, 0.15, null], "900 K": [-0.29, -0.11, 0.13, null]}, "conductivity_mass_in_electron_masses": {"300 K": [0.47, 0.47, 0.49, null], "600 K": [0.48, 0.48, 0.5, null], "900 K": [0.49, 0.49, 0.51, null]}, "seebeck_mass_in_electron_masses": {"300 K": [0.46, 0.46, 0.47, null], "600 K": [0.46, 0.46, 0.47, null], "900 K": [0.47, 0.47, 0.47, null]}, "highest_power_factor_over_relaxation_time_1e10_W_per_m_K2_s": {"300 K": 2.8, "600 K": 7.8, "900 K": 14}, "doping_at_that_power_factor_per_cm3": {"300 K": 3e+19, "600 K": 8e+19, "900 K": 1e+20}, "seebeck_coefficient_at_that_power_factor_microvolt_per_K": {"300 K": -132, "600 K": -134, "900 K": -137}, "gap_of_these_bands_eV": 5.97}, "ground_state": {"method": "r²SCAN", "program": "dft", "energy_above_hull_meV_per_atom": 0, "magnetic_order": "none"}, "notes_on_the_results": {"notes": ["The bands are r²SCAN's, corrected by a fit to HSE06's own levels at 34 k-points. Near the edges the fit misses a point that is left out of it by about 2 meV, on average.", "The bands have a gap of 5.97 eV, against a gap of 4.78 eV in r²SCAN with spin–orbit coupling.", "Within 0.3 eV of their bottom, the conduction bands have minima at Γ (one valley).", "The sums count the calculated bands' states within 1.2 eV of the band edges, with BoltzTraP2's limit on the Fermi function's argument (fd._FD_XMAX) set to 60. For the second set, our script finds the mean squared velocity at each energy in bins of 0.005 meV, on up to eight randomly shifted k-meshes.", "BoltzTraP2 interpolated the bands from 195 k-points that symmetry leaves distinct, and misses further points near the edges by about 1 meV. The crystal's lattice planes lie up to 8.8 Å apart, so each k-point near a band edge was put on a line of 12 across the zone, at right angles to those planes. As a check, the sums were repeated with lines of half as many, and with a Fourier series that is smoother from one line to the next, each time with other random shifts. That changes the given tables of Seebeck coefficients and conductivities by 4% or less, with a coefficient's size taken as at least 86 μV/K and at most 500. Any that it changes by over 5%, or doesn't give, is null, as is an axis's coefficient wherever its conductivity is. So is any mass or power factor that rests on one, or itself changes by over 10%, or whose best doping isn't settled.", "A Seebeck coefficient is also null where the Fermi level would lie over 0.5 eV beyond the gap, which wasn't calculated."]}, "run_times": {"this_property": ["r²SCAN+SOC single point with band energies, 4 runs (44 atoms, 32 k-points): from 38 s (bands at 30 k-points) to 2.0 min (bands at 49 k-points) on 16 vCPUs, summing to 4.1 min.", "Gaussian-process model of a hybrid's correction to the bands, 3 runs: 1 to 2 s each on 4 vCPUs (Intel Xeon), summing to 4 s.", "HSE06+SOC single point with band energies, 3 runs (44 atoms, 9 k-points, light settings): from 3.4 min (bands at 12 k-points) to 4.9 min (bands at 9 k-points) on 32 vCPUs (Intel Xeon), summing to 13 min.", "r²SCAN+SOC single point with band energies, 2 runs (44 atoms, 32 k-points, bands at 73 k-points): 3.4 to 3.8 min each on 16 vCPUs (Intel Xeon).", "BoltzTraP2, band interpolation and Boltzmann transport, 3 runs (44 atoms, 28 bands): from 20 s (195 irreducible k-points) to 33 s (112 irreducible k-points) on 4 vCPUs, summing to 85 s.", "BoltzTraP2, band interpolation and search for valleys (44 atoms, 28 bands, 55 irreducible k-points): 2 s on 4 vCPUs (AMD EPYC).", "Together these used 10 vCPU-hours."]}}